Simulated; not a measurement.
{"formula": "BaSrZn2Ge2", "space_group": "P-3m1", "property": "electric field gradients and quadrupole couplings", "method": {"name": "r²SCAN", "program": "dft", "known_error": "In our tests on 74 crystals, 83 quadrupole couplings of various elements lay typically 10% from the measured ones, and within 25% four times in five, though small ones can be far off."}, "notes": ["The gradients are for atoms at rest. Vzz is the tensor's principal value of largest size. A coupling is the size of eQVzz/h, for the isotope's tabulated quadrupole moment Q (Stone, IAEA, INDC(NDS)-0833, 2021)."], "caution": "Some of these results are doubtful; see the notes after them.", "structure": {"cell": {"a": 4.38, "c": 9.38}, "sites": [["Ba", "1a", 0, 0, 0], ["Sr", "1b", 0, 0, 0.5], ["Zn", "2d", "1/3", "2/3", 0.2637], ["Ge", "2d", "1/3", "2/3", 0.7394]], "relaxed_in": "r²SCAN", "starting_structure": "a calculated one from the Open Quantum Materials Database"}, "values": {"sites": {"Ba": {"Vzz_1e21_V_per_m2": -5.93, "asymmetry": 0.0, "isotope": "137Ba", "quadrupole_coupling_size_MHz": 33.9, "highest_NQR_line_MHz": 16.9}, "Sr": {"Vzz_1e21_V_per_m2": -0.81, "asymmetry": 0.0, "isotope": "87Sr", "quadrupole_coupling_size_MHz": 6.0, "highest_NQR_line_MHz": 1.0}, "Zn": {"Vzz_1e21_V_per_m2": 10.8, "asymmetry": 0.0, "Vzz_axis": "along c", "isotope": "67Zn", "quadrupole_coupling_size_MHz": 31.7, "highest_NQR_line_MHz": 9.52}, "Ge": {"Vzz_1e21_V_per_m2": -3.1, "asymmetry": 0.0, "isotope": "73Ge", "quadrupole_coupling_size_MHz": 14.7, "highest_NQR_line_MHz": 2.45}}}, "ground_state": {"method": "r²SCAN", "program": "dft", "energy_above_hull_meV_per_atom": 0, "magnetic_order": "none"}, "notes_on_the_results": {"notes": ["At Ba, Sr and Ge, a coarser mesh of k-points may change the gradient by up to a quarter, or by 0.04 × 10²¹ V/m² where it is small."]}, "run_times": {"this_property": ["r²SCAN single point with electric field gradients (6 atoms, 3,087 k-points): 11 s on 16 vCPUs (AMD EPYC).", "r²SCAN single point with electric field gradients (6 atoms, 1,575 k-points): 21 s on 4 vCPUs (AMD EPYC).", "Together these used 4.3 vCPU-minutes."]}}